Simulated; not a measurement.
{"formula": "C2H5NaO6P2Zn", "space_group": "P2_1/c", "property": "point defect", "of": {"defect": "Zn vacancy"}, "method": {"name": "r²SCAN+rVV10 supercell at one k-point, searched from several starting structures in PBEsol, corrected for its size, and set against HSE06's band edges", "program": "VASP 6.6.1, with our DFT code for the band edges and the permittivity, and pydefect 0.10.1 for the correction"}, "notes": ["Charges from +4 to −2 were calculated, in a supercell of 136 atoms whose images lie 9.9 Å apart. There, at one mean-value k-point, away from Γ, VASP relaxed 24 defect structures with PBEsol, and then, with r²SCAN+rVV10, the best at each charge that the defect held. A relaxation stops, often at its first step in the second functional, once it is predicted to gain under 4 meV more in the first or 8 meV in the second, and that gain is counted. One that runs out of steps may have up to 50 meV left. The size correction (after Kumagai and Oba) uses a static permittivity of 4.7 to 5.1 by axis.", "The remaining notes are on the crystal's structure and ground state.", "The gap in r²SCAN+rVV10 is typically 20 to 30% too narrow, by our tests."], "caution": "Some of these results are doubtful; see the notes after them.", "values": {"stable_charges": null, "transition_levels": null, "formation_energy_with_fermi_level_at_valence_band_top_eV": null, "formation_energy_with_fermi_level_in_mid_gap_eV": null}, "structure": {"cell": {"a": 5.235, "b": 16.1, "c": 9.866, "beta": 120.79}, "sites": [["Na", "4e", 0.2431, 0.1501, 0.3197], ["Zn", "4e", 0.4801, 0.6882, 0.3931], ["H", "4e", 0.0944, 0.5623, 0.5933], ["H", "4e", 0.2216, 0.6097, 0.7775], ["H", "4e", 0.2348, 0.5122, 0.9753], ["H", "4e", 0.2665, 0.1233, 0.675], ["H", "4e", 0.3825, 0.093, 0.869], ["C", "4e", 0.2525, 0.6078, 0.6759], ["C", "4e", 0.4265, 0.0842, 0.7727], ["P", "4e", 0.1563, 0.7082, 0.5811], ["P", "4e", 0.3345, 0.5231, 0.2192], ["O", "4e", 0.0152, 0.5382, 0.1723], ["O", "4e", 0.1478, 0.2355, 0.9459], ["O", "4e", 0.1476, 0.7005, 0.4231], ["O", "4e", 0.3802, 0.5425, 0.0753], ["O", "4e", 0.3987, 0.7309, 0.19], ["O", "4e", 0.4336, 0.0756, 0.1447]], "relaxed_in": "r²SCAN+rVV10", "starting_structure": "a measured one from the Crystallography Open Database"}, "ground_state": {"method": "r²SCAN+rVV10", "program": "our DFT code", "energy_above_hull_meV_per_atom": 30, "magnetic_order": "none"}, "notes_on_the_results": {"notes": ["The band edges are HSE06's, by our DFT code, 6.6 eV apart. Aligned by the mean electrostatic potential, HSE06's valence-band top lies 0.71 eV below r²SCAN+rVV10's, and its conduction-band bottom 0.47 eV above r²SCAN+rVV10's, whose gap is 5.40 eV with the supercell's settings. Unless it is said below, a deep level stays put while those edges move, so its depth changes by that edge's shift.", "The defect's levels aren't settled, since at a charge of +4 and −1 a run didn't finish or didn't settle.", "The study goes on without counting those runs of the defect, so none of the numbers below is settled. That leaves no calculated state at a charge of +4, though one there may be stable. It may lie far lower, so any formation energy below may be far too high, and any charge beyond those that were calculated is a guess. The perfect crystal itself may gain by the distortion that one of the defect's states sets off. As the Fermi level rises through the gap, the defect's charge goes from +3 to +1, then −1, then −2. (+3/+1) lies 0.69 eV above the valence-band top and 5.88 eV below the conduction-band bottom. It takes more than one electron at once (negative U), and there the charge +2 lies 0.34 eV higher. (+1/−1) lies 1.41 eV above the valence-band top and 5.16 eV below the conduction-band bottom. It takes more than one electron at once (negative U), and there the charge 0 lies 0.19 eV higher. (−1/−2) lies 2.31 eV above the valence-band top and 4.27 eV below the conduction-band bottom.", "At a charge of −1, with one unpaired electron and 74% of the atoms' spin on six O, its 4 nearest O (at first 1.92 to 1.95 Å away) move about 0.2 Å outwards. At a charge of +1, with one unpaired electron and 74% of the atoms' spin on four O, its 4 nearest O (at first 1.92 to 1.95 Å away) move about 0.05 Å outwards. At a charge of −2, its 4 nearest O (at first 1.92 to 1.95 Å away) move by 0.1 to 0.4 Å outwards. At a charge of +3, with one unpaired electron and 58% of the atoms' spin on one O and one C, its 4 nearest O (at first 1.92 to 1.95 Å away) move about 0.15 Å outwards.", "Formation energy, not settled: 3.72 eV with the Fermi level in mid-gap (3.77 eV at the valence-band top and −2.85 eV at the conduction-band bottom), with a chemical potential, counted from the element at 0 K, of −0.82 eV for Zn, in equilibrium with elemental C, solid CH₄ from the Materials Project, solid ZnP₂ from the Materials Project, solid NaPO₃ from the Materials Project, solid Zn₂P₂O₇ from the Materials Project and solid Na₂ZnP₂O₇ from the Materials Project. By these energies the crystal can't form from H₂ and O₂ at 1000 K and 1 bar (−0.71 eV for H and −1.10 eV for O), so, of the growths that its competing phases allow, the one that needs the least of those gases is taken, whether or not it is the best. Where the energy is below zero, the defect would form until it had moved the Fermi level. These energies put the crystal 30 meV per atom above its competing phases of other formulas, which is within the functional's error, so it is taken as level with them, which narrows the chemical potentials' range or fixes them.", "At a charge of −1 the defect can capture an electron from the conduction-band bottom, which frees 4.27 eV. Its luminescence isn't settled, since its levels aren't, so these numbers are only for information. The atoms then move, by 2.4 amu^½ Å in mass-weighted distance, and give 0.56 eV to phonons, so the emission peaks at 3.71 eV. Of that relaxation, 0.30 eV is the correction for the cell's size, mostly for the ions' polarisation beyond it. The motion and its forces are only those within the cell. By the forces that set off that motion, the phonons' mean energy is 90 meV, and so the Huang–Rhys factor is 6.2. That makes the band 0.53 eV wide at half its height in the cold, and 0.54 eV at 300 K. The two states' parabolas cross 6.2 eV up, which is the classical barrier to capture without light. Any error in HSE06's gap passes into these energies.", "At a charge of +4 and −1 at least one starting structure didn't settle, or rearranged the whole cell, and is left out."], "on_the_method": {"known_error": "This sort of defect wasn't checked systematically, but donors' levels deeper than 0.1 eV were 0.4 eV from measured ones on average, and anion vacancies' 0.6 eV; formation energies were 0.5 eV off for Schottky and Frenkel pairs, nearly all in halides, and a like calculation of neutral oxygen vacancies was 0.8 eV off."}}, "run_times": {"this_property": ["Our DFT code, r²SCAN single point, 2 runs (68 atoms): 12 s (12 k-points) and 19 s (56 k-points) on 16 vCPUs (AMD EPYC).", "Our DFT code, r²SCAN single point with band energies, 4 runs (68 atoms): from 13 s (12 k-points, bands at 10 k-points) to 31 s (30 k-points, bands at 4 k-points) on 16 vCPUs, summing to 86 s.", "Our DFT code, HSE06 single point (68 atoms, 8 k-points): 3.2 min on 32 vCPUs (Intel Xeon).", "Our DFT code, r²SCAN DFPT Γ-point phonons, permittivity and Born charges with their ground state (68 atoms, 12 k-points, further k-points of its own for the field's response): 5.5 min on 16 vCPUs (Intel Xeon).", "pydefect, finite-size charge corrections, 25 runs: 2 to 4 s each on 4 vCPUs, summing to 73 s.", "Its runs, timed or not, include those on the perfect crystal, and any on an element, but not those behind its hull of competing phases."]}}